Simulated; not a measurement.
{"formula": "SnO", "space_group": "Pmn2_1", "property": "point defect", "of": {"defect": "interstitial H"}, "method": {"name": "r²SCAN+rVV10 supercell at one k-point, searched from several starting structures in PBEsol, corrected for its size, and set against HSE06's band edges", "program": "VASP 6.6.1, with our DFT code for the band edges and the permittivity, and pydefect 0.10.1 for the correction", "known_error": "Hydrogen's levels were 0.07 eV from measured ones on average in eight semiconductors; formation energies were 0.5 eV off for Schottky and Frenkel pairs, nearly all in halides, and a like calculation of neutral oxygen vacancies was 0.8 eV off."}, "notes": ["Charges from +1 to −1 were calculated, in a supercell of 48 atoms whose images lie 9.9 Å apart. There, at one mean-value k-point, away from Γ, VASP relaxed twelve defect structures with PBEsol, and then, with r²SCAN+rVV10, the best at each charge that the defect held. A relaxation stops, often at its first step in the second functional, once it is predicted to gain under 4 meV more in the first or 8 meV in the second, and that gain is counted. One that runs out of steps may have up to 50 meV left. The size correction (after Kumagai and Oba) uses a static permittivity of 9.5 to 13.9 by axis.", "H₂ is taken as no richer than at 1000 K and 1 bar, and all else is at 0 K. Steam and hydrogen's other gaseous compounds are counted only as solids at 0 K, so in a crystal that hydrogen reduces easily the true formation energy is higher.", "Only the nearest neighbours are listed, so longer bonds may be left out.", "The remaining notes are on the crystal's structure and ground state.", "A real form can lie above another if it is made at high pressure or temperature. DFT can also misrank two forms, as r²SCAN puts rutile above anatase, and hcp Co above bcc.", "The gap in r²SCAN+rVV10 is typically 20 to 30% too narrow, by our tests."], "caution": "The crystal's structure or ground state is in some doubt; see the notes after the results.", "structure": {"cell": {"a": 3.303, "b": 5.757, "c": 4.001}, "sites": [["Sn", "2a", 0, 0.2295, 0], ["O", "2a", 0, 0.8936, 0.2156]], "relaxed_in": "r²SCAN+rVV10", "starting_structure": "a calculated one from the Materials Project"}, "values": {"host_band_gap_eV": 2.08, "stable_charges": [1, -1], "transition_levels": [{"charges": "+1/-1", "above_valence_band_eV": 1.55, "below_conduction_band_eV": 0.53}], "formation_energy_with_fermi_level_at_valence_band_top_eV": {"+1": 0.13, "0": 2.17, "-1": 3.24}, "formation_energy_with_fermi_level_in_mid_gap_eV": 1.17, "growth_for_these_energies": {"favours_the_defect": "most", "chemical_potentials_from_elements_at_0_K_eV": {"H": -0.71}, "in_equilibrium_with": ["H₂ gas at 1000 K and 1 bar"]}, "capture_of_a_carrier": {"charge_before": -1, "captures": "hole", "zero_phonon_line_eV": 1.07, "relaxation_energy_eV": 0.47, "mean_phonon_energy_meV": 39, "huang_rhys_factor": 12.0, "classical_barrier_to_nonradiative_capture_eV": 0.19, "emission_peak_if_radiative_eV": 0.6, "emission_width_at_300_K_eV": 0.4}}, "ground_state": {"method": "r²SCAN+rVV10", "program": "our DFT code", "energy_above_hull_meV_per_atom": 130, "magnetic_order": "none"}, "notes_on_the_results": {"notes": ["Aligned by the mean electrostatic potential, HSE06's valence-band top lies 0.27 eV below r²SCAN+rVV10's, and its conduction-band bottom 0.16 eV above r²SCAN+rVV10's, whose gap is 1.65 eV with the supercell's settings. These values leave out spin–orbit coupling, which narrows the ground state's gap by 0.08 eV. Unless it is said below, a deep level stays put while those edges move, so its depth changes by that edge's shift.", "The level (+1/−1) takes more than one electron at once (negative U), and there the charge 0 lies 0.48 eV higher.", "At a charge of +1, it has 1 O at 0.98 Å. At a charge of −1, it has 2 Sn at 1.94 to 2.06 Å.", "At a charge of −1 the defect can capture a hole from the valence-band top, which frees 1.07 eV. The atoms then move, by 4.8 amu^½ Å in mass-weighted distance, and give 0.47 eV to phonons, so the emission peaks at 0.60 eV. Of that relaxation, 0.12 eV is the correction for the cell's size, mostly for the ions' polarisation beyond it. The motion and its forces are only those within the cell. By the forces that set off that motion, the phonons' mean energy is 39 meV, and so the Huang–Rhys factor is 12. That makes the band 0.32 eV wide at half its height in the cold, and 0.40 eV at 300 K. The two states' parabolas cross 0.19 eV up, which is the classical barrier to capture without light. Any error in HSE06's gap passes into these energies. This capture is at the level (0/−1), 1.07 eV above the valence-band top and 1.01 eV below the conduction-band bottom. That isn't among the levels above, since the state at a charge of 0 misses being stable by 0.48 eV where it comes nearest. In that state, with one unpaired electron and 71% of the atoms' spin on one H, three Sn and two O, it has 3 Sn at 2.12 to 2.30 Å. Stiff modes rule the phonons' mean energy, so the Huang–Rhys factor is a lower bound. In our tests in GaN, this method's emission peaks were 0.15 to 0.9 eV too low.", "The remaining notes are on the crystal's structure and ground state.", "Another structure of this formula, a measured one (COD 1100021) in space group P4/nmm, lies 91 meV per atom below the crystal."]}, "run_times": {"this_property": ["Our DFT code, r²SCAN single point, 2 runs (4 atoms): 3 s (120 k-points) and 7 s (490 k-points) on 4 vCPUs (Intel Xeon 6975P-C).", "Our DFT code, r²SCAN single point with band energies, 3 runs (4 atoms, 120 k-points): from 3 s (bands at 20 k-points) to 8 s (bands at 151 k-points) on 4 vCPUs, summing to 15 s.", "Our DFT code, HSE06 single point with band energies (4 atoms, 120 k-points, bands at 5 k-points): 32 s on 16 vCPUs (AMD EPYC).", "Our DFT code, r²SCAN single point with band energies (4 atoms, 315 k-points, bands at 4 k-points): 5 s on 4 vCPUs (AMD EPYC).", "Our DFT code, r²SCAN DFPT Γ-point phonons, permittivity and Born charges with their ground state (4 atoms, 180 k-points, further k-points of its own for the field's response): 30 s on 4 vCPUs (Intel Xeon 6975P-C).", "pydefect, finite-size charge corrections, 13 runs: 2 to 3 s each on 4 vCPUs, summing to 28 s.", "Its runs, timed or not, include those on the perfect crystal, and any on an element, but not those behind its hull of competing phases."]}}